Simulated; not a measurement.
{"formula": "BiSbTe2S", "space_group": "R3m", "property": "piezoelectric response", "method": {"name": "r²SCAN+rVV10, from the Berry phases and stresses of strained cells, the Born charges and the vibrations at Γ, at 0 K, with the response to a field in r²SCAN", "program": "dft", "known_error": "In our tests of r²SCAN on three crystals like wurtzite, d₃₃ was 2 to 20% from the measured one, and a soft crystal's coefficients, or those whose electrons' and atoms' parts largely cancel, can be much further off."}, "notes": ["The coefficients are the independent ones of one domain, in Voigt's notation, with x along a and y in the plane of a and b. e is for a held strain, and d for a free crystal. Both change sign in the inverted crystal.", "The remaining notes are on the crystal's structure and ground state.", "The ground state's two gaps alone don't show whether spin–orbit coupling has inverted the bands.", "Without spin–orbit coupling, the gap in r²SCAN+rVV10 of a compound of Pb, Bi or Po can be far wider than the real one, as it is in PbTe and Bi₂Te₃.", "With spin–orbit coupling a gap in r²SCAN+rVV10 is usually too narrow, unless the bands are inverted, so it needn't be nearer the real one than the gap without."], "caution": "Some of these results are doubtful; see the notes after them.", "structure": {"cell": {"a": 4.206, "c": 30.29}, "sites": [["Bi", "3a", 0, 0, 0], ["Sb", "3a", 0, 0, 0.2211], ["Te", "3a", 0, 0, 0.3928], ["Te", "3a", 0, 0, 0.8311], ["S", "3a", 0, 0, 0.6092]], "relaxed_in": "r²SCAN+rVV10", "starting_structure": "a calculated one, made by putting other elements into a structure from the Materials Project or the Crystallography Open Database and relaxing it with the learned potential PET-OMat"}, "values": {"largest_longitudinal_e_C_per_m2": 0.25, "largest_longitudinal_d_pC_per_N": 7.7, "largest_shear_d_pC_per_N": null, "size_of_hydrostatic_d_pC_per_N": 4.5, "largest_longitudinal_g_mV_m_per_N": 41.9, "largest_thickness_coupling_k2_percent": 0.6, "largest_shear_thickness_coupling_k2_percent": 0.3, "largest_clamped_film_e31f_C_per_m2": 0.36, "largest_harvesting_figure_GPa": 0.14, "e_C_per_m2": {"e15": 0.08, "e22": -0.23, "e31": 0.0, "e33": 0.18}, "d_pC_per_N": null, "elastic_constants_GPa": {"C11": 82.5, "C12": 21.1, "C13": 17.4, "C33": 32.3, "C44": 14.8, "C14": -7.7}}, "ground_state": {"method": "r²SCAN+rVV10", "program": "dft", "energy_above_hull_meV_per_atom": 5, "magnetic_order": "none"}, "notes_on_the_results": {"notes": ["Strain coefficients, for a free crystal, as calculated but too unsure to count: d₁₅ = 10.4, d₂₂ = −5.1, d₃₁ = −1.1 and d₃₃ = 6.6 pC/N.", "The longitudinal e is largest in size along (x, y, z) = (0.00, −0.97, 0.24), at +0.25 C/m². Of that, +0.03 comes from the electrons with the atoms held, and +0.22 from the atoms' shifts.", "A plate's most nearly longitudinal thickness vibration has a coupling k² of up to 0.6%, with the plate's normal along c. Along it, the static permittivity with the cell held is 17.7, and the stiffness against stretching is 32 GPa. A shear thickness vibration's k² is up to 0.3%, with the normal along (x, y, z) = (0.00, 0.48, 0.88). Its motion is along (x, y, z) = (0.00, −0.61, 0.79), with an e of 0.13 C/m² in size and a stiffness at zero field of 16.7 GPa. The static permittivity along that normal is 40.6.", "In a film that its substrate holds in the plane, the transverse coefficient e₃₁,f, which is the charge on its faces for a stretch in the plane, is up to 0.36 C/m² in size, with the film's normal along (x, y, z) = (0.00, −1.00, 0.08). With that normal, e₃₁,f is −0.36 C/m² for a stretch along (x, y, z) = (1.00, 0.00, 0.00), against −0.06 for one across that. Of the −0.36, −0.05 comes from the electrons with the atoms held, and −0.31 from the atoms' shifts, to which the vibration at 38 cm⁻¹ (40% Sb, 33% Te and 28% Bi, by kinetic energy) gives −0.21. The harvesting figure e₃₁,f²/ε is up to 0.14 GPa, with the normal along (x, y, z) = (0.00, −0.58, 0.81), where e₃₁,f is 0.25 C/m² in size and the film's relative permittivity is 51.7.", "The strain coefficients d are too unsure to count one by one, since together they would change by more than a quarter with C₁₁, C₂₂, … C₆₆ each 1 GPa stiffer and the vibrations stiffer by their likely error. Most of that change comes from the vibrations, the lowest of which is at 38 cm⁻¹. So stiffened, the largest shear coefficient would be 10.8 pC/N. The largest longitudinal d is less sensitive, and is 7.7 pC/N in size, with the field along (x, y, z) = (0.00, −0.84, 0.54). A plate's largest voltage coefficient g is less sensitive, and is 41.9 mV m/N in size, with the field along c. The hydrostatic coefficient, which is the polarisation that an equal pressure on all sides gives, is less sensitive, and is 4.5 pC/N in size. For a field along the polar axis, in whichever sense gives the larger result, the least of the three principal strain coefficients is −1.1 pC/N.", "Those oversensitive figures came out as follows: the largest shear coefficient 14.6 pC/N.", "A run warned that its k-mesh is coarse for the Berry phase, since the states at two neighbouring points overlap by only 0.68. So e and the figures that follow from it may be off, by an amount that we haven't tested.", "Spin–orbit coupling more than halves the gap in r²SCAN+rVV10, so these values, which leave it out, may be far off.", "The remaining notes are on the crystal's structure and ground state.", "The crystal's relaxation moved far from the starting structure."]}, "run_times": {"this_property": ["r²SCAN+rVV10 finite-difference Γ-point phonons with their ground state (5 atoms, 338 k-points): 47 s on 16 vCPUs (AMD EPYC).", "r²SCAN DFPT permittivity and Born charges with their ground state (5 atoms, 338 k-points, further k-points of its own for the field's response): 49 s on 16 vCPUs (AMD EPYC).", "r²SCAN+rVV10 single point with Berry-phase polarisation (5 atoms, 11×11×11 k-mesh): 31 s on 4 vCPUs (AMD EPYC).", "r²SCAN+rVV10 single point with Berry-phase polarisation, 4 runs (5 atoms, 11×11×11 k-mesh): 18 to 27 s each on 16 vCPUs (AMD EPYC), summing to 91 s.", "Together these used 52 vCPU-minutes."]}}